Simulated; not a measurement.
{"material": "amorphous N₄₆Si₄₆H₈ at 2.984 g/cm³", "nominal_atomic_percent": {"H": 8.0, "N": 46.0, "Si": 46.0}, "how_its_cells_were_made": "Learned potentials (NEPs) cooled 6 melts of about 106 atoms (starting temperature 4000 K) at 8.8 to 35 K/ps, at the stated density. Of several coolings of each, the amorphous one of lowest energy was annealed by the learned potential PET-MAD. The amorphous ones were 2 from NEP89 and 3 from the NEP fitted to PBEsol. VASP, in r²SCAN+rVV10 without spin, then relaxed each glass's atoms at 0 K. Springs hindered gas molecules from forming while it was hot. The density is an input. So fast a quench leaves far more dangling bonds than a real film has, and the composition may really crystallise or unmix.", "remarks": ["Some of these results are doubtful; see the notes after them."], "cells": 5, "density": {"method": "It's an input.", "g_per_cm3": 2.98}, "pressure": {"method": "The static pressure at that density, in r²SCAN+rVV10 by our DFT code.", "known_error": "It was within 1.5 GPa of VASP's in 19 films. It depends on the quench, and isn't a prediction of a deposited film's stress.", "gpa": 3.4}, "thermal_conductivity": {"method": "Calculated by the harmonic theory of Allen and Feldman, in r²SCAN+rVV10 without spin, by our plane-wave PAW DFT code. That relaxed each cell's atoms again at its volume, to 0.003 eV/Å, and found its force constants by perturbation theory, at 500 eV and the k-point (¼, ¼, ¼). They were interpolated to 4×4×4 wavevectors, with the long-ranged forces of the Born charges. A mode's diffusivity sums its couplings to the others by the heat flux, and we gave that sum's delta function a Gaussian's standard deviation of 1.7 to 1.8 meV, which is four spacings of the lower half of the modes. The modes have Bose–Einstein statistics, and the structure is frozen at every temperature. Anharmonicity, the long free paths of sound waves, any electrons' heat and a film's interfaces are left out.", "known_error": "It failed its check, and can read far too low. For 17 films of silicon nitride, silicon and carbon at room temperature, it gave a median 0.7 of the measured value, and 0.4 to 1.0 for eight in ten. It told them apart no better than one constant does. Hydrogenated silicon came out at a third of the measured value, and a bulk diamond-like carbon at under a tenth. Three carbon films read 0.8 to 1.5 at room temperature, and 0.4 to 0.9 at 100 K.", "numerical_tests": "In tests on ten networks' cells, more k-points moved the value at 300 K by 1% or less, and the Born charges' forces by up to 3%. Twice the atoms raised silicon's by 11%. VASP's force constants, with our own sum, agreed within about 1% in one cell.", "cautions": ["Some of these results are doubtful; see the notes after them."], "at_300_k_w_per_m_k": 1.25, "its_standard_error_over_the_cells": 0.01, "by_cell_at_300_k_w_per_m_k": {"1": 1.27, "2": 1.24, "3": 1.23, "4": 1.29, "5": 1.24}, "thermal_diffusivity_at_300_k_mm2_per_s": 0.592, "by_temperature_w_per_m_k": {"100 K": 0.48, "150 K": 0.765, "200 K": 0.98, "250 K": 1.14, "300 K": 1.25, "400 K": 1.41, "500 K": 1.5, "600 K": 1.56}, "notes_on_the_results": {"cautions": ["In cell 4, halving or doubling the Gaussian changes the value at 300 K by 10%.", "In every cell, halving or doubling the Gaussian changes the value at 100 K by 16 to 24%."]}}, "minimum_thermal_conductivity": {"method": "Cahill and Pohl's formula, for comparison, with the speeds of sound from Voigt's averages of VASP's r²SCAN+rVV10 elastic constants. For those a learned potential proposed how the ions follow a strain.", "known_error": "For 17 films, the value at 300 K was a median 0.75 of the measured one, and 0.55 to 1.5 for eight in ten. It told them apart no better than one constant does.", "longitudinal_and_transverse_speeds_km_per_s": [9.81, 5.63], "at_300_k_w_per_m_k": 1.6, "at_high_temperature_w_per_m_k": 2.4}, "thermodynamics": {"method": "Our harmonic sums over the same r²SCAN+rVV10 modes of our DFT code, at constant volume.", "known_error": "They weren't checked against measurements. They leave out anharmonicity, expansion, the glass transition and the configurational entropy.", "heat_capacity_j_per_g_k": {"100 K": 0.172, "150 K": 0.328, "200 K": 0.474, "250 K": 0.602, "300 K": 0.71, "400 K": 0.872, "500 K": 0.978, "600 K": 1.05}, "vibrational_entropy_at_300_k_j_per_k_and_mole_of_atoms": 10.3, "zero_point_energy_mev_per_atom": 116.0}, "vibrations": {"method": "Our sums over the same harmonic r²SCAN+rVV10 modes and Allen–Feldman diffusivities of our DFT code, with the cells pooled. A participation ratio is 1 where all atoms share a mode's energy equally.", "known_error": "They weren't checked against measurements. In four cells of various glasses, VASP's wavenumbers agreed within about 5 cm⁻¹ (root mean square). So small a cell describes the lowest band poorly, and overstates a localised mode's participation ratio.", "columns": ["per cent of the modes", "their mean diffusivity in mm²/s", "per cent of the conductivity at 300 K", "their mean participation ratio at Γ", "per cent of the infrared intensity at Γ, by the Born charges of every cell"], "by_wavenumber_per_cm": {"0 to 200": [7.9, 1.22, 28.5, 0.4, 0.7], "200 to 400": [25.6, 0.683, 45.0, 0.46, 4.2], "400 to 600": [20.4, 0.446, 18.0, 0.41, 10.9], "600 to 800": [16.3, 0.216, 4.8, 0.25, 24.5], "800 to 1000": [19.7, 0.196, 3.0, 0.22, 47.6], "1000 to 1200": [7.0, 0.175, 0.6, 0.12, 7.9], "1200 to 1400": [0.4, 0.004, 0.0, 0.01, 0.3], "1400 to 1600": [0.1, 0.038, 0.0, 0.01, 0.7], "1600 to 1800": [0.1, 0.023, 0.0, 0.01, 0.3], "1800 to 2000": [0.1, 0.003, 0.0, 0.01, 0.5], "2000 to 2200": [0.7, 0.001, 0.0, 0.01, 1.0], "2200 to 2400": [1.3, 0.001, 0.0, 0.01, 1.1], "2400 to 2600": [0.1, 0.0, 0.0, 0.01, 0.1], "2600 to 2800": [0.1, 0.0, 0.0, 0.01, 0.0], "3200 to 3400": [0.1, 0.0, 0.0, 0.01, 0.1], "3400 to 3600": [0.1, 0.0, 0.0, 0.01, 0.1]}}, "dielectric_response": {"method": "Perturbation theory in r²SCAN+rVV10 by our DFT code, on a shifted 2×2×2 mesh, with the ions' part from the harmonic modes at Γ. One soft mode can dominate that part in a cell, so these are medians over every cell.", "known_error": "These weren't checked against measurements, and defect levels in a quenched cell's gap can inflate them. In 16 cells the electronic constant was a median 7% above that of a method in VASP, and the static one 11%.", "electronic_dielectric_constant": 5.76, "static_dielectric_constant": 10.6, "mean_born_charges_e": {"H": -0.48, "N": -2.72, "Si": 2.8}}, "notes_on_the_results": {"remarks": ["1 of the 6 melts ended with crystallites or stacked layers, and is left out."]}, "run_times": ["r²SCAN+rVV10 relaxation, perturbation theory with a field and Allen–Feldman sums in our DFT code, 5 runs (104 to 107 atoms): 575 to 718 s each on 16 vCPUs (AMD EPYC)."]}